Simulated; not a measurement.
{"formula": "Nb12PdGa3", "space_group": "Pmmm", "property": "electric field gradients and quadrupole couplings", "method": {"name": "r²SCAN", "program": "our DFT code", "known_error": "In our tests on 74 crystals, 83 quadrupole couplings of various elements lay typically 10% from the measured ones, and within 25% four times in five, though small ones can be far off."}, "notes": ["The gradients are for atoms at rest. Vzz is the tensor's principal value of largest size. A coupling is the size of eQVzz/h, for the isotope's tabulated quadrupole moment Q (Stone, IAEA, INDC(NDS)-0833, 2021). A site's number counts its element's sites in the structure's order.", "The gradient at Pd is what is left of large parts that cancel. In our repeats of gradients over 0.3 × 10²¹ V/m² that passed our other checks, our DFT code's and VASP's sizes differed by over a quarter at 3 of 36 sites of Pd and 12 of 55 of Pt."], "caution": "Some of these results are doubtful; see the notes after them.", "structure": {"cell": {"a": 5.15, "b": 5.167, "c": 10.357}, "sites": [["Nb", "2m", 0, 0.2526, 0], ["Nb", "2n", 0, 0.2472, 0.5], ["Nb", "2s", 0.5, 0, 0.12], ["Nb", "2s", 0.5, 0, 0.3715], ["Nb", "4x", 0.2511, 0.5, 0.2505], ["Pd", "1f", 0.5, 0.5, 0], ["Ga", "1h", 0.5, 0.5, 0.5], ["Ga", "2q", 0, 0, 0.252]], "relaxed_in": "r²SCAN", "starting_structure": "a calculated one from the Alexandria database"}, "values": {"sites": {"Nb1": {"Vzz_1e21_V_per_m2": 6.54, "asymmetry": 0.95, "isotope": "93Nb", "quadrupole_coupling_size_MHz": 50.6, "highest_NQR_line_MHz": 7.79}, "Nb2": {"Vzz_1e21_V_per_m2": 13.0, "asymmetry": 0.18, "isotope": "93Nb", "quadrupole_coupling_size_MHz": 100, "highest_NQR_line_MHz": 16.7}, "Nb3": {"Vzz_1e21_V_per_m2": 12.3, "asymmetry": 0.21, "isotope": "93Nb", "quadrupole_coupling_size_MHz": 95.5, "highest_NQR_line_MHz": 15.9}, "Nb4": {"Vzz_1e21_V_per_m2": 7.14, "asymmetry": 0.22, "isotope": "93Nb", "quadrupole_coupling_size_MHz": 55.2, "highest_NQR_line_MHz": 9.17}, "Nb5": {"Vzz_1e21_V_per_m2": 11.2, "asymmetry": 0.12, "isotope": "93Nb", "quadrupole_coupling_size_MHz": 87.0, "highest_NQR_line_MHz": 14.5}, "Pd": {"Vzz_1e21_V_per_m2": 1.12, "asymmetry": 0.31, "isotope": "105Pd", "quadrupole_coupling_size_MHz": 17.9, "highest_NQR_line_MHz": 5.26}, "Ga1": {"Vzz_1e21_V_per_m2": -0.62, "asymmetry": 0.02, "Vzz_axis": "along c", "isotope": "69Ga", "quadrupole_coupling_size_MHz": 2.57, "highest_NQR_line_MHz": 1.28}, "Ga2": {"Vzz_1e21_V_per_m2": -0.18, "asymmetry": 0.69, "Vzz_axis": "along a", "isotope": "69Ga", "quadrupole_coupling_size_MHz": 0.754, "highest_NQR_line_MHz": 0.406}}}, "ground_state": {"method": "r²SCAN", "program": "our DFT code", "energy_above_hull_meV_per_atom": 39, "magnetic_order": "none"}, "notes_on_the_results": {"notes": ["At Ga2, a coarser mesh of k-points changes the gradient by 7%.", "By Löwdin's projections, Ga1's p orbital along the axis of Vzz holds 0.86 electrons, and the two across it 0.84 each on average; Ga2's p orbital along the axis of Vzz holds 0.85 electrons, and the two across it 0.84 each on average. These counts move charge from anions to cations, so they compare only between sites with like neighbours, and to about 0.03 electron. In our tests an imbalance of under 0.2 electron followed the gradient poorly.", "At Nb1, Nb2, Nb3, Nb4, Nb5 and Pd, a coarser mesh of k-points may change the gradient by up to a quarter, or by 0.04 × 10²¹ V/m² where it is small.", "Where the asymmetry is near 1, Vzz's sign and axis say little."]}, "run_times": {"this_property": ["Our DFT code, r²SCAN single point with electric field gradients, 2 runs (16 atoms): 9 s (320 k-points) and 20 s (648 k-points) on 16 vCPUs (AMD EPYC).", "Our DFT code, r²SCAN single point (16 atoms, 320 k-points): 17 s on 16 vCPUs (AMD EPYC).", "Together these used 12 vCPU-minutes."]}}